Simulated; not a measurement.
{"film": "amorphous In–Ga–Zn oxide (In:Ga:Zn = 1:2:1)", "defect": "one H in an oxygen vacancy", "method": "Plane-wave PAW DFT in VASP 6.6.1, with the potentials In_d, Ga_d_GW, Zn, O and H, at 450 eV, in a periodic amorphous cell of about 72 metal atoms, made self-consistent at the one k-point (¼, ¼, ¼). Each run begins with a rough one in PBEsol, which in a charged cell gives a BRMIX warning, as it starts from neutral atoms. Every run is a single point at a structure that r²SCAN relaxed in our DFT code, in a cell that a learned potential had quenched. A defect's structure is a minimum from a search about one site. It needn't be the lowest there, nor its charge the stable one. The cell has one defect for about 100 O, and a uniform background cancels any charge. Its O are matched to the perfect film's by the least movement, which also names any vacant site, and a distance from the defect is from the nearest of that site and its H. r²SCAN and LAK are meta-GGAs, and HSE06 is a screened hybrid. A hyperfine coupling, as ESR or ENDOR sees it, is between the cell's one unpaired electron and a nucleus, with the atoms at rest, scalar relativity and no spin–orbit coupling. It has an isotropic (Fermi contact) part and a dipolar one, and its principal values include both. The core's polarisation is included for O, and left out for the metals. The nuclear g-factors are 5.586 for ¹H, −0.758 for ¹⁷O, 1.231 for ¹¹⁵In, 1.344 for ⁶⁹Ga and 0.350 for ⁶⁷Zn, from PySCF's table. An atom's spin is that within its own sphere, so the atoms' spins add up to less than one, and H's small sphere holds only about 37% of a neutral H atom's. The spread is the share of the atoms over which the spin lies, by the participation ratio of their spins' sizes. The pattern's standard deviation is that in field of all the ESR lines together, resolved splittings included, from the couplings of all the cell's In, Ga and H, taken as those isotopes, over all directions, at a g of 2 and in a much greater field. It isn't one line's width, and where one nucleus gives most of it, ESR may see separate lines. In, Ga and Zn count as bonded to O within 2.65, 2.35 and 2.5 Å, and to H within 2.45, 2.2 and 2.25, and H to O within 1.3.", "film's_making": "The film is modelled by 8 cubic, periodic and stoichiometric cells of 171 atoms, with no surface and no hydrogen of their own. A learned potential cooled each from a melt, at 10 K/ps from 1,900 to 700 K, at no pressure. r²SCAN relaxed the cells to zero pressure, though a cube keeps a shear stress of about 1 GPa, and aged them: it put a vacancy (neutral, and +2) or a proton at each O, or a hydride beside each metal atom, relaxed, undid that and relaxed again, and kept any form that was over 0.04 eV lower with no O–O or metal–metal bond. A wider search can still find lower ones. A sputtered or ALD film isn't made so, and its structure may differ.", "known_errors": "Such a form is almost never the stable one, and many sites have none. Of about 2,100, 99% lay over the mean of the two neighbouring charges in HSE06, and a neutral H atom by 1.7 to 3.2 eV. In eight small radicals in r²SCAN, each element's largest principal values were on average within 3% of those of PySCF with all electrons. In another, whose spin lies in a p orbital of O, r²SCAN's isotropic part there was 50% too large, and HSE06's 4%. At a Zn with spin in its d shell, the core's term that is left out can exceed the isotropic coupling. In six defects' cells in r²SCAN, four k-points moved the largest isotropic coupling by at most 3%, though in three the gap closed, so a larger cell, which wasn't tried, might not hold the electron so. LAK's and HSE06's values are at r²SCAN's structure, and would differ at their own. No second code has repeated a film.", "lab_check": "Against the largest principal values at ten nuclei, of interstitial Zn in ZnSe, H in CaF₂, muonium in MgO and the radicals ZnH, GaO and InO, HSE06's median miss was 5%, with eight within 30%, which passes our bars of 15% and three quarters. r²SCAN's was 5%, and LAK's 6%. But the only Ga and In among them, in GaO and InO, were 46 and 68% too small in HSE06, 30 and 44% in r²SCAN, and 10 and 12% in LAK. We found no measured coupling of a vacancy, or in a film.", "series": "Hyperfine couplings: single H atoms in oxygen vacancies in amorphous In–Ga–Zn oxide (In:Ga:Zn = 1:2:1)", "cell": {"name": "cell 7, site 89", "atoms_with_no_defect": "In18 Ga36 Zn18 O99", "side_Å": 12.81, "film's_density_g/cm³": 5.66}, "charge": "0", "hydrogen_is": "H on metal", "metals_about_the_vacant_site_in_the_perfect_film": "In2Ga", "atoms_within_4_Å_of_the_defect_or_described_below,_by_their_numbers_in_this_cell,_xyz_in_Å": "the vacant site: 0.41 -0.35 -0.35; H 170: 0.00 0.00 0.00; Zn 54: 0.23 -1.73 0.69; In 12: -1.39 1.05 0.64; Ga 28: 2.18 0.21 -0.01; In 16: 0.32 -1.67 -2.36; O 91: -1.65 -2.01 0.67; O 164: 0.78 -3.01 -0.69; O 159: 1.79 1.60 1.30; O 146: 2.55 1.54 -1.27; O 167: -0.88 1.25 2.63; O 89: 0.23 0.30 -3.31; O 74: -1.86 -1.62 -2.03; O 109: 2.48 -1.35 -2.45; O 169: -2.34 1.75 -1.16; O 95: 1.58 -2.57 1.82; O 119: -0.66 3.28 0.58; O 130: 3.72 -0.73 0.41; O 108: -3.45 0.53 1.00; In 6: -1.30 1.74 -2.98; Ga 29: -2.52 -2.80 -0.73; In 9: 0.32 2.97 2.55; Zn 64: 4.04 -1.65 -1.28; Zn 63: 2.39 0.98 3.02; In 14: 5.22 -0.83 1.98", "about_this_form": ["In r²SCAN this form's highest filled level lies over the conduction edge or within 0.3 eV of it, so in a larger cell the band may take its electrons."], "electrons": "one more than O²⁻, OH⁻, H⁻ and H₂ need", "spin's_spread": {"r²SCAN": 0.041, "LAK": 0.038, "HSE06": 0.036}, "atom_with_the_most_spin_in_its_sphere": {"r²SCAN": "Ga 28", "LAK": "Ga 28", "HSE06": "Ga 28"}, "nuclei,_which_are_any_H_and_the_atoms_with_the_most_spin_or_contact_density": [{"nucleus": "¹H of atom 170", "neighbours_(and_how_many_O_each_metal_has)": "In at 1.86 Å (4 O), Zn at 1.87 Å (3 O), Ga at 2.19 Å (3 O); nearest O at 2.68 and 2.73 Å", "spin_in_s,_p_and_d": {"r²SCAN": "0.013 0.005 0.000", "LAK": "0.008 0.005 0.000", "HSE06": "0.009 0.005 0.000"}, "isotropic_coupling_MHz": {"r²SCAN": 50.7, "LAK": 30.6, "HSE06": 35.0}, "principal_values_MHz": {"r²SCAN": [38.8, 39.7, 73.4], "LAK": [17.5, 18.7, 55.6], "HSE06": [22.2, 23.1, 59.7]}}, {"nucleus": "⁶⁹Ga of atom 28", "neighbours": "O at 1.86, 1.87 and 1.94 Å; H at 2.19 Å; nearest metal Zn at 2.72 Å", "from_the_defect_Å": 1.88, "in_the_perfect_film": "O at 1.82, 1.85, 1.86 and 1.93 Å; nearest metal Zn at 2.68 Å", "moved_from_there_Å": 0.14, "spin_in_s,_p_and_d": {"r²SCAN": "0.126 0.089 0.003", "LAK": "0.136 0.095 0.002", "HSE06": "0.132 0.093 0.006"}, "isotropic_coupling_MHz": {"r²SCAN": 2507, "LAK": 2714, "HSE06": 2580}, "principal_values_MHz": {"r²SCAN": [2453, 2453, 2617], "LAK": [2651, 2653, 2838], "HSE06": [2522, 2522, 2695]}}, {"nucleus": "¹¹⁵In of atom 12", "neighbours": "O at 2.06, 2.15, 2.15 and 2.35 Å; H at 1.86 Å; nearest metal Ga at 2.92 Å", "from_the_defect_Å": 1.86, "in_the_perfect_film": "O at 2.06, 2.11, 2.16, 2.18 and 2.30 Å; nearest metal Ga at 2.95 Å", "moved_from_there_Å": 0.7, "spin_in_s,_p_and_d": {"r²SCAN": "0.060 0.048 0.007", "LAK": "0.064 0.053 0.005", "HSE06": "0.071 0.048 0.007"}, "isotropic_coupling_MHz": {"r²SCAN": 1900, "LAK": 1890, "HSE06": 1991}, "principal_values_MHz": {"r²SCAN": [1849, 1852, 2000], "LAK": [1837, 1838, 1994], "HSE06": [1937, 1938, 2096]}}, {"nucleus": "¹⁷O of atom 130", "neighbours_(and_how_many_O_each_metal_has)": "Ga at 1.86 Å (3 O), Zn at 1.96 Å (4 O), In at 2.17 Å (6 O)", "from_the_defect_Å": 3.42, "in_the_perfect_film": "Ga at 1.85 Å (4 O), Zn at 1.96 Å (4 O), In at 2.21 Å (6 O)", "moved_from_there_Å": 0.2, "spin_in_s,_p_and_d": {"r²SCAN": "0.009 0.055 0.000", "LAK": "0.009 0.059 0.000", "HSE06": "0.009 0.053 0.000"}, "isotropic_coupling_MHz": {"r²SCAN": -79, "LAK": -79, "HSE06": -77}, "principal_values_MHz": {"r²SCAN": [-68, -68, -101], "LAK": [-68, -68, -101], "HSE06": [-66, -66, -99]}}, {"nucleus": "¹⁷O of atom 167", "neighbours_(and_how_many_O_each_metal_has)": "Zn at 1.96 Å (5 O), In at 2.06 Å (4 O), In at 2.10 Å (6 O)", "from_the_defect_Å": 3.04, "in_the_perfect_film": "Zn at 1.97 Å (5 O), In at 2.06 Å (5 O), In at 2.12 Å (6 O)", "moved_from_there_Å": 0.22, "spin_in_s,_p_and_d": {"r²SCAN": "0.002 0.029 0.000", "LAK": "0.002 0.028 0.000", "HSE06": "0.002 0.028 0.000"}, "isotropic_coupling_MHz": {"r²SCAN": -13.0, "LAK": -14.3, "HSE06": -13.2}, "principal_values_MHz": {"r²SCAN": [-7.1, -7.2, -24.5], "LAK": [-9.1, -9.2, -24.7], "HSE06": [-7.6, -7.7, -24.4]}}, {"nucleus": "¹¹⁵In of atom 14", "neighbours": "O at 2.10, 2.12, 2.15, 2.17, 2.20 and 2.37 Å; nearest metal Zn at 2.89 Å", "from_the_defect_Å": 5.36, "in_the_perfect_film": "O at 2.11, 2.13, 2.14, 2.18, 2.21 and 2.38 Å; nearest metal Zn at 2.90 Å", "moved_from_there_Å": 0.1, "spin_in_s,_p_and_d": {"r²SCAN": "0.006 0.003 0.001", "LAK": "0.006 0.003 0.001", "HSE06": "0.006 0.003 0.001"}, "isotropic_coupling_MHz": {"r²SCAN": 198, "LAK": 164, "HSE06": 167}, "principal_values_MHz": {"r²SCAN": [193, 194, 206], "LAK": [159, 160, 173], "HSE06": [163, 163, 176]}}, {"nucleus": "¹¹⁵In of atom 16", "neighbours": "O at 2.07, 2.19, 2.19, 2.20 and 2.21 Å; nearest metal Zn at 3.06 Å", "from_the_defect_Å": 2.4, "in_the_perfect_film": "O at 2.14, 2.16, 2.19, 2.25, 2.25 and 2.29 Å; nearest metal Ga at 3.29 Å", "moved_from_there_Å": 0.25, "spin_in_s,_p_and_d": {"r²SCAN": "0.004 0.001 0.001", "LAK": "0.003 0.001 0.001", "HSE06": "0.004 0.002 0.001"}, "isotropic_coupling_MHz": {"r²SCAN": 126, "LAK": 84, "HSE06": 116}, "principal_values_MHz": {"r²SCAN": [123, 124, 131], "LAK": [82, 82, 89], "HSE06": [113, 114, 123]}}], "ESR_pattern's_standard_deviation_mT": {"whole": {"r²SCAN": 220.8, "LAK": 223.2, "HSE06": 229.9}, "without_the_nucleus_that_adds_most": {"r²SCAN": 103.3, "LAK": 110.3, "HSE06": 105.3}}, "run_times": ["r²SCAN single point with spin, and hyperfine couplings, in VASP (171 atoms): 1,905 s on 16 vCPUs (Intel Xeon).", "LAK single point with spin, and hyperfine couplings, in VASP (171 atoms): 2,203 s on 16 vCPUs (AMD EPYC).", "HSE06 single point with spin, and hyperfine couplings, in VASP (171 atoms): 3,215 s on 32 vCPUs (Intel Xeon)."]}